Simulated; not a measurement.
{"formula": "CdCl2", "space_group": "R-3m", "property": "one free layer's structure and bands, and the energy to peel it off the crystal", "method": {"name": "r²SCAN+rVV10, with HSE06 for the gap that is marked so", "program": "dft", "known_error": "In our tests its exfoliation energies lay within the wide scatter of measurements for three crystals and 35% under the one measurement for a fourth, the gaps of 11 monolayers were on average a fifth narrower than tunnelling spectra give on a substrate (which itself narrows them), and the ionisation energies of three dichalcogenides were within 0.15 eV of the usual values on a substrate, so that with the narrow gaps their affinities came out 0.4 to 0.6 eV too large, while wide-gap BN's ionisation energy was 1.5 eV too small. Those tests were all without HSE06."}, "notes": ["The layer's values leave out spin–orbit coupling.", "The shortest contact between the crystal's layers is Cl–Cl.", "The layer was relaxed with about 14 Å of vacuum between its images, keeping its symmetry, and wasn't tested for distortions or unstable vibrations. Its cell is converged to about 0.3% by its stress, with any steps made between relaxations in fixed cells.", "The space group and the ground state are the bulk crystal's, as are the sizes of the errors in the later notes, though their warnings about the method hold for the layer too.", "The remaining notes are on the crystal's structure and ground state.", "The gap of a halide in r²SCAN+rVV10 is typically 25 to 35% too narrow, by our tests."], "caution": "Some of these results are doubtful; see the notes after them.", "values": {"exfoliation_energy_meV_per_Å2": 12.2, "exfoliation_energy_meV_per_atom": 52, "layer_band_gap_eV": 4.69, "layer_gap_is_direct": true, "layer_valence_top_at": "Γ", "layer_conduction_bottom_at": "Γ", "layer_band_gap_hse06_eV": 5.45, "layer_ionisation_energy_eV": 8.35, "layer_electron_affinity_eV": 3.67, "layer_magnetic_order": "none", "layer_thickness_between_outermost_nuclei_Å": 2.89, "layer_strain_when_freed_percent": -0.3, "layer_spacing_in_the_crystal_Å": 5.82, "shortest_contact_between_layers_Å": 3.68}, "structure": {"free_layer": {"layer_group_in_its_standard_setting": "p-3m1", "cell": {"a": 3.822, "b": 3.822, "gamma": 120.0}, "columns": ["element", "x", "y", "height_Å"], "atoms": [["Cd", 0.0, 0.0, 0.0], ["Cl", 0.3333, 0.6667, -1.447], ["Cl", 0.6667, 0.3333, 1.447]], "relaxed_in": "r²SCAN+rVV10"}, "bulk_crystal": {"cell": {"a": 3.833, "c": 17.45}, "sites": [["Cd", "3a", 0, 0, 0], ["Cl", "6c", 0, 0, 0.2511]], "relaxed_in": "r²SCAN+rVV10", "starting_structure": "a measured one from the Crystallography Open Database"}}, "ground_state": {"method": "r²SCAN+rVV10", "program": "dft", "energy_above_hull_meV_per_atom": 0, "magnetic_order": "none"}, "notes_on_the_results": {"notes": ["Where the edges lie is less sure than the gap, since other valleys may come close.", "In HSE06, by the DFT code, at the same positions and without spin–orbit coupling, the layer's gap is 5.45 eV, direct or nearly so. The crystal's gap in HSE06 is 4.92 eV."]}, "run_times": {"this_property": ["r²SCAN+rVV10 single point, 6 runs (3 atoms): from 5 s to 7 s (both of those: 180 k-points) on 4 vCPUs (AMD EPYC), summing to 34 s.", "r²SCAN+rVV10 relaxation in a fixed cell, 3 runs (3 atoms, 36 k-points, cell with vacuum, 3 steps): 8 to 10 s each on 4 vCPUs (AMD EPYC), summing to 27 s.", "r²SCAN+rVV10 single point with band energies, 2 runs (3 atoms, 36 k-points, cell with vacuum): 6 s (bands at 6 k-points) and 10 s (bands at 38 k-points) on 4 vCPUs (AMD EPYC).", "HSE06 single point with band energies, 2 runs (3 atoms): 5 s (108 k-points, bands at 2 k-points) and 8 s (36 k-points, bands at 1 k-point, cell with vacuum) on 16 vCPUs (AMD EPYC).", "Together these used 8.6 vCPU-minutes."]}}